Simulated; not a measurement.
{"formula": "Sc3Cu8", "space_group": "C2/m", "property": "optical response and colour of a metal", "method": {"name": "r²SCAN", "program": "dft", "known_error": "In our tests on 21 metals, its reflectance near 633 nm missed the measured one by 4 percentage points in the median, but by 19 to 28 in copper, TiN and AuAl₂, and in an earlier test by 38 in VN."}, "notes": ["The spectrum is that of independent particles, without local fields or spin–orbit coupling. The free electrons' damping isn't calculated, but taken as 0.1 eV. The transitions between bands are smeared by 0.1 eV, and their lifetimes, which would smooth peaks and dips, are left out.", "A reflectance is a flat surface's at normal incidence, and the colour is that of its mirror reflection in daylight. They and ε are means over polarisations. The film is free-standing and has that mean ε, and the sunlight is AM1.5G. The sphere is far smaller than the wavelength, and a value for a range is a mean over photon energy.", "r²SCAN puts the filled d bands of Cu too high, so any transitions from them begin too low, in a true metal by some tenths of an eV.", "The lowest plasmon is taken as the first energy at which ε₁ rises through zero with an ε₂ under 2, or under 5 if that zero is sharp. The strongest peak of energy loss can lie far higher. Over 8 eV ε₁ often grazes zero, so the plasmon can be many eV wide, and another zero could have counted. Its energy hasn't been tested against measurement."], "values": {"unscreened_plasma_energy_of_free_electrons_eV": 4.02, "least_unscreened_plasma_energy_over_polarisations_eV": 2.89, "polarisation_of_plasmon_and_onset": "in the direction in which the crystal conducts best", "lowest_plasmon_eV": 12.79, "interband_onset_eV": null, "reflectance_percent": {"450 nm": 44, "550 nm": 49, "633 nm": 54, "650 nm": 55}, "permittivity_at_633_nm": {"ε1": -3.1, "ε2": 15}, "interband_ε2": {"0.5 eV": 53, "0.75 eV": 42, "1 eV": 41, "1.25 eV": 26, "1.5 eV": 20, "2 eV": 14, "3 eV": 13, "5 eV": 9.1}, "plasmonic_quality_−ε1/ε2_at_633_nm": 0.21, "colour_CIELAB": {"L*": 76, "a*": 2, "b*": 5, "C*": 6}, "sunlight_absorbed_by_an_opaque_piece_percent": 42, "daylight_through_a_10_nm_film_percent": 33, "width_of_hyperbolic_range_eV": 0.0, "absorption_of_a_small_sphere_in_water_um2_per_um3": {"400 to 700 nm": 18, "700 to 1350 nm": 5.6}, "mean_interband_ε2_from_800_to_2500_nm": 35}, "structure": {"cell": {"a": 8.512, "b": 3.747, "c": 10.123, "beta": 105.87}, "sites": [["Sc", "2a", 0, 0, 0], ["Sc", "4i", 0.1076, 0, 0.6453], ["Cu", "4i", 0.1643, 0, 0.2707], ["Cu", "4i", 0.2722, 0, 0.9093], ["Cu", "4i", 0.3656, 0, 0.5439], ["Cu", "4i", 0.4498, 0, 0.1771]], "relaxed_in": "r²SCAN", "starting_structure": "a calculated one from the Alexandria database"}, "ground_state": {"method": "r²SCAN", "program": "dft", "energy_above_hull_meV_per_atom": 72, "magnetic_order": "none"}, "notes_on_the_results": {"notes": ["The free electrons' plasma energy is 4.02 eV (4.7 along b, 4.3 along c and 2.9 perpendicular to the bc plane). The plasmon is given for light polarised in the direction in which the crystal conducts best. That polarisation's ε₁ first rises through zero at 2.82 eV, but with an ε₂ of 10 that is too damped to count as a plasmon. The lowest zero that is sharp, or has little loss, is the plasmon at 12.79 eV.", "For light polarised in the direction in which the crystal conducts best, the ε₂ of the transitions between bands is already over 1 at 0.3 eV, the lowest energy that is looked at, so no onset is given. A clear window, in which it stays under 1 just above the plasmon, is looked for only where the plasmon lies under 5 eV.", "At 633 nm, by axis, ε is −7.3 + 15i along b, −5.9 + 16i along c and 3.9 + 14i perpendicular to the bc plane. Depending on the polarisation, the reflectance runs from 44 to 61%, a contrast of 17 points.", "The absorption of a small sphere of it in water has no strong, clear peak between 0.5 and 5 eV, but rises to 59 μm² per μm³ by 5 eV. The sphere's plasmon needs ε₁ near −3.5 and a small ε₂.", "From 1.29 eV to 2.89 eV, ε₁ is negative for one polarisation and positive for another, and that is the widest of several such stretches. But to count as hyperbolic it has to be larger in size than ε₂ in both, and no such range is 0.05 eV wide. Within that stretch it comes nearest at 2.14 eV, where ε is −5.9 + 13i along b and 6.0 + 13i perpendicular to the bc plane."]}, "run_times": {"this_property": ["r²SCAN single point with independent-particle optics (11 atoms, 432 k-points, 158 bands, k·p interpolation between the k-points): 87 s on 16 vCPUs (Intel Xeon)."]}}